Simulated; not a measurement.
{"formula": "HfZn", "space_group": "Cmcm", "property": "Bader charges", "method": {"name": "r²SCAN, with Bader's analysis of the density", "program": "our DFT code", "known_error": "In our tests on over 100 crystals, our DFT code's and VASP's mean charges of an element differed by 0.01 e in the median, and by about 0.3 e at most, in perchlorates, where our DFT code's match a calculation with all the electrons."}, "notes": ["A Bader charge is not an oxidation state: in a salt it's usually smaller, and in an alloy it also counts how the atoms share the space.", "Our own script averages the atoms' charges, and gives any maximum of the density on a bond between two like atoms of a non-metal or metalloid to those atoms.", "Electrons between the atoms, as in an electride, count as an atom's unless the density has a maximum there.", "The values leave out spin–orbit coupling."], "caution": "The crystal's structure or ground state is in some doubt; see the notes after the results.", "values": {"mean_charges_e": {"Hf": 1.06, "Zn": -1.06}, "mean_basin_volumes_Å3": {"Hf": 17.3, "Zn": 18.9}}, "structure": {"cell": {"a": 3.295, "b": 10.712, "c": 4.105}, "sites": [["Hf", "4c", 0, 0.1645, 0.25], ["Zn", "4c", 0, 0.4318, 0.25]], "relaxed_in": "r²SCAN", "starting_structure": "a calculated one from the Alexandria database"}, "ground_state": {"method": "r²SCAN", "program": "our DFT code", "energy_above_hull_meV_per_atom": 26, "magnetic_order": "none"}, "notes_on_the_results": {"notes": ["The remaining notes are on the crystal's structure and ground state.", "Another structure of this formula, one from the Materials Project in space group Pm-3m, lies 15 meV per atom below the crystal."]}, "run_times": {"this_property": ["Our DFT code, r²SCAN single point with Bader charges (4 atoms, 2,880 k-points): 45 s on 4 vCPUs (AMD EPYC)."]}}